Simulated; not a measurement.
{"formula": "Cs2CoS2", "space_group": "Ibam", "property": "lattice thermal conductivity", "of": {"temperature_K": 300}, "method": {"name": "the phonons' Boltzmann equation with three-phonon, four-phonon and isotope scattering but none by spins, and wave-like tunnelling between branches, on forces from r²SCAN+rVV10", "program": "The DFT code, phono3py 4.13 and FourPhonon 1.3, with our own scripts for the force constants", "known_error": "In our test of r²SCAN near 300 K on 44 crystals that are bonded in three dimensions, it lay typically 13% above single crystals' measured values and 50% above polycrystals', and one in ten was off by a factor of 2. None of those was a metal or a magnet, or held hydrogen."}, "notes": ["The crystal is taken as perfectly ordered, and any mixing of its elements on one kind of site, as in a solid solution, would usually lower the conductivity, and greatly if their masses differ widely.", "The conductivity is a mean over directions, for the perfect lattice as it is at 0 K, whether or not that survives to this temperature.", "The force constants were fitted to the forces in 64 randomly displaced supercells, with Born charges found by perturbation theory with PBEsol+U, on the crystal as relaxed in that, with a U of 3.32 eV on Co.", "The forces are those of the antiferromagnetic state that was calculated, at 0 K. Heat that the spins carry is left out, and so is their scattering of phonons. That scattering would lower the lattice's part, above all where the spins are disordered. In our test at 300 K, MnF₂, MnO and MnTe, and NiO and Fe₂O₃ with a U, came out at 0.7 to 1.4 times their measured conductivities, but Cr₂O₃ at 3.4 times.", "The strongest bonds set the cubic forces' share, which says little of a loosely held atom.", "The carriers' medians are weighted by the heat that each mode carries, and that of the free path needn't be the product of the other two. These medians follow whichever modes still carry the heat, so more scattering can raise them.", "The carriers' speed along a direction is only its part that way, and the figures that name no direction are of the mean.", "Branches are counted from the lowest at each wavevector.", "The phonons' mesh has 990 wavevectors, and a listed mode's share of the heat is that of all its equivalent wavevectors together. The modes nearest Γ also stand for the longer waves that the mesh misses, so their shares, and those of the lowest frequencies, depend on the mesh.", "Tunnelling between branches is in the conductivity, and is left out of the shares of the heat and of the medians.", "The heat capacity and the diffusivity too are the vibrations' alone.", "Wavevectors q are in the reciprocal axes of the conventional cell. After ≡ comes the shortest equivalent one.", "The remaining notes are on the crystal's structure and ground state.", "Without a U, the gap in r²SCAN+rVV10 of a compound with moments on an open d shell can be several times too narrow.", "r²SCAN+rVV10 can choose the wrong magnetic order, or give one to a crystal that really has none."], "caution": "Some of these results are doubtful; see the notes after them.", "values": {"conductivity_W_per_m_K": 1.2, "conductivity_by_axis_W_per_m_K": {"a": 0.97, "b": 0.52, "c": 2.0}, "isotopically_pure_conductivity_W_per_m_K": 1.2, "conductivity_in_100_nm_grains_W_per_m_K": 0.97, "conductivity_by_axis_within_one_100_nm_grain_W_per_m_K": {"a": 0.77, "b": 0.44, "c": 1.7}, "frequency_below_which_heat_is_carried_in_100_nm_grains_cm-1": {"50%": 34, "90%": 127}, "percent_of_heat_by_the_lowest_three_branches_in_100_nm_grains": 64, "lattice_thermal_diffusivity_mm2_per_s": 0.92, "isochoric_heat_capacity_MJ_per_m3_K": 1.28, "heat_carriers": {"median_free_path_nm": 15, "median_speed_km_per_s": 1.7, "median_lifetime_ps": 6.8, "percent_of_heat_capacity_that_carries_half_the_heat": 1.7}, "heat_carriers_along_the_best_direction": {"median_speed_km_per_s": 1.5, "median_lifetime_ps": 5.9, "percent_of_heat_capacity_that_carries_half_the_heat": 1.7}, "heat_carriers_along_the_worst_direction": {"median_speed_km_per_s": 1.3, "median_lifetime_ps": 7.5, "percent_of_heat_capacity_that_carries_half_the_heat": 0.4}, "frequency_below_which_heat_is_carried_cm-1": {"50%": 30, "90%": 120}, "percent_of_heat_by_frequency_cm-1": {"0 to 20": 30, "20 to 40": 38, "40 to 60": 10, "60 to 80": 6, "80 to 100": 1, "100 to 120": 6, "120 to 140": 5, "over 140": 5}, "percent_of_heat_by_branch": {"1": 25, "2": 23, "3": 22, "4": 2, "5": 2, "6": 2, "7 to 30": 24}, "modes_that_carry_the_most_heat": [{"branch": 3, "at": "q = (0, 0, 1/11)", "equivalent_wavevectors": 2, "frequency_cm-1": 19, "speed_km_per_s": 3.8, "lifetime_ps": 36, "percent_of_heat": 2.5}, {"branch": 3, "at": "q = (0, 1/5, 1/11)", "equivalent_wavevectors": 4, "frequency_cm-1": 20, "speed_km_per_s": 3.3, "lifetime_ps": 25, "percent_of_heat": 2.2}, {"branch": 3, "at": "q = (1/9, 1/5, 1/11)", "equivalent_wavevectors": 8, "frequency_cm-1": 25, "speed_km_per_s": 3.2, "lifetime_ps": 12, "percent_of_heat": 1.9}, {"branch": 3, "at": "q = (1/9, 0, 0)", "equivalent_wavevectors": 2, "frequency_cm-1": 15, "speed_km_per_s": 2.8, "lifetime_ps": 43, "percent_of_heat": 1.8}, {"branch": 3, "at": "q = (1/9, 0, 1/11)", "equivalent_wavevectors": 4, "frequency_cm-1": 24, "speed_km_per_s": 3.4, "lifetime_ps": 14, "percent_of_heat": 1.4}, {"branch": 2, "at": "q = (0, 2/5, 1/11)", "equivalent_wavevectors": 4, "frequency_cm-1": 18, "speed_km_per_s": 3.4, "lifetime_ps": 16, "percent_of_heat": 1.2}, {"branch": 2, "at": "q = (1/9, 1/5, 1/11)", "equivalent_wavevectors": 8, "frequency_cm-1": 16, "speed_km_per_s": 2.0, "lifetime_ps": 18, "percent_of_heat": 1.1}, {"branch": 1, "at": "q = (1/9, 1/5, 0)", "equivalent_wavevectors": 4, "frequency_cm-1": 10, "speed_km_per_s": 1.9, "lifetime_ps": 31, "percent_of_heat": 1.0}], "heat_capacity_weighted_anharmonic_linewidth_percent_of_frequency": 3.4, "cubic_forces_at_classical_thermal_displacements_percent_of_harmonic": 26, "four_phonon_percent_of_heat_carrying_phonons_scattering": 11, "tunnelling_percent_of_conductivity": 8}, "structure": {"cell": {"a": 7.165, "b": 13.72, "c": 6.248}, "sites": [["Cs", "8j", 0.163, 0.3493, 0], ["Co", "4a", 0, 0, 0.25], ["S", "8j", 0.1666, 0.0908, 0]], "relaxed_in": "r²SCAN+rVV10", "starting_structure": "a calculated one from the Materials Project"}, "ground_state": {"method": "r²SCAN+rVV10", "program": "dft", "energy_above_hull_meV_per_atom": 0, "magnetic_order": "antiferromagnetic"}, "notes_on_the_results": {"notes": ["The conductivity would be 13% higher without four-phonon scattering, and 5% lower in the relaxation-time approximation.", "Our own correction for the longest sound waves, which phono3py's mesh samples poorly, gives 8% of the conductivity.", "The grains' walls are taken to scatter every phonon. The conductivity in grains includes 0.10 W/(m K) of tunnelling, which was calculated again with the walls' scattering added to the modes' widths. The values by axis within one grain include tunnelling.", "Tunnelling isn't calculated again for the mean values without four-phonon scattering and with one isotope of each element, but is held at 0.10 W/(m K).", "By the fitted force constants, the lowest optical mode at Γ is 45 cm⁻¹, moving the atoms mostly along b, with 89% of its kinetic energy on Cs; and the lowest mode of the waves that double the cell, at the zone-boundary point q = (0, 0, 1) ≡ (0, 1, 0), is 7 cm⁻¹, moving the atoms mostly along a, with 58% of its kinetic energy on Cs, 23% on S and 19% on Co. Under 40 cm⁻¹ the fit can be off by tens of cm⁻¹, and can hide a weak instability. A mode can be low because its atoms are heavy, so these shares needn't show which atom is held most loosely.", "In its harmonic spectrum, by frozen waves, a mode at Γ or on the zone's boundary is too soft, beside the calculation's noise, to be sure of its frequency or that it's real."]}, "run_times": {"this_property": ["Drawing of randomly displaced supercells: 2 s on 4 vCPUs (AMD EPYC).", "r²SCAN+rVV10 single point, 68 runs (spin-polarised): from 29 s (80 atoms, 2 k-points) to 2.9 min (100 atoms, 8 k-points) on 16 vCPUs, summing to 79 min.", "PBEsol+U single point, 4 runs (20 atoms, spin-polarised): from 11 s (8 k-points, light settings) to 15 s (18 k-points) on 4 vCPUs (AMD EPYC), summing to 51 s.", "PBEsol+U single point (20 atoms, 64 k-points, spin-polarised): 11 s on 16 vCPUs (AMD EPYC).", "PBEsol+U search for the lowest filling of the orbitals, 2 runs (20 atoms, 4 k-points, spin-polarised, light settings): 13 to 25 s each on 4 vCPUs (AMD EPYC).", "PBEsol+U relaxation (20 atoms, 18 k-points, spin-polarised, 4 steps): 13 s on 16 vCPUs (AMD EPYC).", "PBEsol+U single point with band energies, 3 runs (20 atoms, 64 k-points, spin-polarised): from 18 s (bands at 17 k-points) to 30 s (bands at 50 k-points) on 16 vCPUs (AMD EPYC), summing to 76 s.", "PBEsol+U DFPT permittivity and Born charges with their ground state (20 atoms, 24 k-points, further k-points of its own for the field's response, spin-polarised): 2.0 min on 16 vCPUs (AMD EPYC).", "phono3py and FourPhonon, phonon Boltzmann transport with three-phonon scattering and randomly sampled four-phonon processes, after a fit of force constants to given forces (10 atoms, 990 three-phonon q-points): 3.9 min on 16 vCPUs (AMD EPYC).", "Together these used 23 vCPU-hours."]}}